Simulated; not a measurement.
{"formula": "HfTiMoRh", "space_group": "F-43m", "property": "Bader charges", "method": {"name": "r²SCAN, with Bader's analysis of the density", "program": "our DFT code", "known_error": "In our tests on over 100 crystals, our DFT code's and VASP's mean charges of an element differed by 0.01 e in the median, and by about 0.3 e at most, in perchlorates, where our DFT code's match a calculation with all the electrons."}, "notes": ["A Bader charge is not an oxidation state: in a salt it's usually smaller, and in an alloy it also counts how the atoms share the space.", "Our own script averages the atoms' charges, and gives any maximum of the density on a bond between two like atoms of a non-metal or metalloid to those atoms.", "Electrons between the atoms, as in an electride, count as an atom's unless the density has a maximum there.", "The values leave out spin–orbit coupling."], "structure": {"cell": {"a": 6.379}, "sites": [["Hf", "4a", 0, 0, 0], ["Ti", "4b", 0.5, 0.5, 0.5], ["Mo", "4c", 0.25, 0.25, 0.25], ["Rh", "4d", 0.75, 0.75, 0.75]], "relaxed_in": "r²SCAN", "starting_structure": "a calculated one from the Alexandria database"}, "values": {"mean_charges_e": {"Hf": 1.32, "Ti": 1.32, "Mo": -0.9, "Rh": -1.74}, "mean_basin_volumes_Å3": {"Hf": 13.4, "Ti": 10.1, "Mo": 20.0, "Rh": 21.3}}, "ground_state": {"method": "r²SCAN", "program": "our DFT code", "energy_above_hull_meV_per_atom": 55, "magnetic_order": "none"}, "run_times": {"this_property": ["Our DFT code, r²SCAN single point with Bader charges (4 atoms, 15×15×15 k-mesh): 31 s on 4 vCPUs (Intel Xeon)."]}}